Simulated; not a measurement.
{"formula": "BaPuO3", "space_group": "Pm-3m", "property": "refractive index and optical absorption", "method": {"name": "r²SCAN by independent particles, moved to HSE06's gap, without excitons, local fields, phonons or spin–orbit coupling", "program": "dft", "known_error": "We have no test on magnets, and in our tests on 54 other crystals with direct gaps over 1.2 eV, it missed the refractive index measured below the gap by 3% on average."}, "notes": ["Spin–orbit coupling, which is left out, splits a partly filled f shell, and may change the gap and this spectrum markedly.", "The onsets share the error of HSE06's gap. We have no test on such magnets, and in our tests on four magnetic dioxides of actinides HSE06 missed the measured gap by 0.3 eV on average.", "The remaining notes are on the crystal's structure and ground state.", "A real form can lie above another if it is made at high pressure or temperature. DFT can also misrank two forms, as r²SCAN puts rutile above anatase, and hcp Co above bcc.", "A partly filled 5f shell has several states in r²SCAN, and a calculation can end in one that is up to 0.1 eV per atom above the lowest, with another gap and another ranking of the magnetic orders.", "r²SCAN puts the filled 5f levels of plutonium too high and the empty ones too low, so the real gap may be much wider than r²SCAN's, as it was by 1.5 to 2 eV in our tests of three dioxides.", "With spin–orbit coupling a gap in r²SCAN is usually too narrow, so it needn't be nearer the real one than the gap without.", "r²SCAN can choose the wrong magnetic order, or give one to a crystal that really has none."], "caution": "Some of these results are doubtful; see the notes after them.", "structure": {"cell": {"a": 4.393}, "sites": [["Ba", "1a", 0, 0, 0], ["Pu", "1b", 0.5, 0.5, 0.5], ["O", "3c", 0, 0.5, 0.5]], "relaxed_in": "r²SCAN", "starting_structure": "a calculated one from the Materials Project"}, "values": {"refractive_index_at_long_wavelengths": 2.01, "electronic_permittivity": 4.05, "refractive_index_at_589_nm": 2.05, "abbe_number": 36, "onset_of_direct_absorption_at_1_per_μm_eV": 4.1, "onset_above_band_gap_eV": 0.63, "onset_of_direct_absorption_at_10_per_μm_eV": 4.36, "direct_absorption_at_589_nm_per_μm": 0, "efficiency_of_an_ideal_solar_cell_0.5_μm_thick_by_direct_absorption_percent": 0.0}, "ground_state": {"method": "r²SCAN", "program": "dft", "energy_above_hull_meV_per_atom": 46, "magnetic_order": "antiferromagnetic"}, "notes_on_the_results": {"notes": ["Every transition is moved up by 2.57 eV, which makes the least direct gap 3.69 eV, as in HSE06. The band gap in HSE06 is 3.48 eV, and without phonons nothing is absorbed between the two.", "The transition across r²SCAN's least direct gap is forbidden or nearly so: its Kane energy 2|p|²/m is under 0.01 eV. The first transition at that point whose mean Kane energy is 1 eV or more lies 2.24 eV higher.", "Direct absorption that is under 1 per μm, but can still matter in a thick piece, begins at the least direct gap of 3.69 eV.", "Up to 11 eV, the mean ε₂, smoothed by 0.1 eV, has peaks of 0.72 at 4.4 eV, 4.0 at 6.9 eV, 4.6 at 8.5 eV and 7.0 at 10.0 eV.", "The shift exceeds the gap that it corrects, so the strength of the absorption near the edge is uncertain. Where that absorption is strong, the index is uncertain too, even at long wavelengths. In a magnet one shift for all transitions is crude, and those within an ion's own shell, which colour many such crystals, are missing. With Pu, spin–orbit coupling could lower the edge by anything from almost nothing to about 1.2 eV, and no value from this spectrum is corrected for that. If p, d or f levels of Pu form a band edge, spin–orbit coupling mixes them, which can brighten a weak or forbidden transition, though not one that parity forbids. r²SCAN misplaces the f levels of Pu, so the transitions from or to them are unreliable.", "The remaining notes are on the crystal's structure and ground state.", "The crystal lies 46 meV per atom above another structure of this formula, a measured one (COD 2107061) in space group Pnma.", "The ground state's moments on plutonium are the spins alone, without the orbital moments that spin–orbit coupling brings. The real moments on plutonium, and their order, may be quite different, or they may vanish."]}, "run_times": {"this_property": ["HSE06 single point, 2 runs (10 atoms, 4×4×4 k-mesh, spin-polarised): 31 to 32 s each on 16 vCPUs (Intel Xeon).", "PBEsol+U single point, 2 runs (10 atoms, 16 k-points, spin-polarised): 2 to 4 s each on 4 vCPUs.", "PBEsol+U search for the lowest filling of the orbitals (10 atoms, 16 k-points, spin-polarised, light settings): 9 s on 4 vCPUs (Intel Xeon 6975P-C).", "r²SCAN single point with independent-particle optics, 2 runs (10 atoms, 6×6×6 k-mesh, spin-polarised): 18 s (1 k-point for the optics, 48 empty bands) and 3.1 min (69 empty bands, k·p interpolation between the k-points) on 4 vCPUs (AMD EPYC).", "Together these used 32 vCPU-minutes."]}}